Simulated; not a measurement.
{"formula": "GdYI6", "space_group": "C2", "property": "magnetic ordering temperature, exchange couplings and magnons", "method": {"name": "r²SCAN+rVV10 fit to collinear orders' energies, with a classical Monte Carlo", "program": "The DFT code and UppASD 6.0.2", "known_error": "Our tests had too few crystals with such spins to give its error."}, "notes": ["These values belong to the calculated collinear order, which may well not be the real one, and another order would have others.", "The couplings are from the energies of collinear orders, with the relaxed crystal held. 14 runs were made, in cells of up to 32 atoms. The k-meshes have 9 to 20 points.", "The model leaves out anisotropy, which can hold a collinear order against a small gain.", "The Curie–Weiss temperature is much rougher than an ordering temperature, and can have the wrong sign where couplings compete.", "A coupling's neighbours are the number of such pairs that an atom of its first site has, on average.", "With the same couplings, quantum spins S would have mean-field and Curie–Weiss temperatures (S + 1)/S times as large as these classical ones.", "The model leaves out the spins' dipolar energy, which matters where they order at a few kelvin.", "The values leave out spin–orbit coupling.", "The remaining notes are on the crystal's structure and ground state.", "The gap of a halide in r²SCAN+rVV10 is typically 25 to 35% too narrow, by our tests.", "With spin–orbit coupling a gap in r²SCAN+rVV10 is usually too narrow, so it needn't be nearer the real one than the gap without.", "r²SCAN+rVV10 can choose the wrong magnetic order, or give one to a crystal that really has none."], "caution": "Some of these results are doubtful; see the notes after them.", "values": {"curie_temperature_K": null, "mean_field_temperature_K": null, "curie_weiss_temperature_K": -0.47, "model_keeps_the_order": false, "magnon_bandwidth_meV": null, "mean_spins_with_what_they_induce_μB": {"Gd": 7.0}, "chief_couplings": [{"pair": "Gd–Gd", "distance_Å": 7.43, "neighbours": 2, "J_meV": -0.01}, {"pair": "Gd–Gd", "distance_Å": 7.53, "neighbours": 6, "J_meV": -0.01}, {"pair": "Gd–Gd", "distance_Å": 8.62, "neighbours": 2, "J_meV": -0.01}]}, "structure": {"cell": {"a": 7.535, "b": 13.038, "c": 7.435, "beta": 109.68}, "sites": [["Gd", "2a", 0, 0, 0], ["Y", "2a", 0, 0.6669, 0], ["I", "4c", 0.2401, 0.8322, 0.254], ["I", "4c", 0.2447, 0.6636, 0.7504], ["I", "4c", 0.2483, 0.0048, 0.7499]], "relaxed_in": "r²SCAN+rVV10", "starting_structure": "a calculated one from the Open Quantum Materials Database"}, "ground_state": {"method": "r²SCAN+rVV10", "program": "dft", "energy_above_hull_meV_per_atom": 3, "magnetic_order": "ferromagnetic", "kind_of_order_is_decided_in_this_method": false}, "notes_on_the_results": {"notes": ["They are fitted to E = −Σ J e·e over pairs of unit vectors, so a positive J favours parallel spins. There are 4 couplings, out to 8.6 Å, which take in those of longer bonds. The fit misses the energies by 0.00 meV per spin, where those energies span 0.10 meV per spin. One of the orders lies 0.09 meV per spin below the calculated order.", "All of one atom's couplings add up to: Gd −0.12 meV.", "Cooled in UppASD, the model ends in another collinear order, 0.10 meV per spin below this order. In that state the Gd–Gd pairs at 7.53 Å that are parallel in this order have a mean cosine of −0.33, and the Gd–Gd pairs at 8.62 Å that are parallel in this order have a mean cosine of −1.00.", "In a classical Monte Carlo (UppASD) the cooled state orders at 0.18 K, against 0.28 K in mean field. Since that state isn't the collinear order that was calculated, neither of its temperatures is given as a value. In one direction the order has next to no stiffness, so the Monte Carlo's figure depends much on the shape of the sample that was simulated, and isn't given as a value.", "The remaining notes are on the crystal's structure and ground state.", "The magnetic order is undecided, since the lowest states are too close to rank with confidence. The spins lie 7.4 Å or more apart and hardly couple, so they would be paramagnetic at all but the lowest temperatures."]}, "run_times": {"this_property": ["r²SCAN+rVV10 single point, 14 runs (spin-polarised): from 17 s (16 atoms, 18 k-points) to 56 s (32 atoms, 9 k-points) on 16 vCPUs, summing to 6.8 min.", "UppASD, classical Heisenberg Monte Carlo temperature scan with the model's ground state (1 spin and 5 couplings per cell, supercells of some thousands of spins): 25 s on 16 vCPUs (AMD EPYC).", "Together these used 1.9 vCPU-hours."]}}